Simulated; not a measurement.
{"material": "amorphous B₀.₅Ga₀.₅O₁.₀₉N₀.₂₇ on 4H-SiC", "family": "amorphous insulators on GaN and silicon carbide", "design": {"channel": "4H-SiC", "host": "Ga", "guest": "B", "share": 0.5, "nitrogen": 0.2}, "what": "one periodic stack of amorphous B₀.₅Ga₀.₅O₁.₀₉N₀.₂₇ and 4H-SiC(0001), with two interfaces", "formula": "Ga26B26C120H24N16O66Si120", "method": "Quenched from the melt with the learned potential PET-MAD, and partly relaxed in r²SCAN with the channel's inner planes held. The barriers use this stack's line-up, HSE06 edges for the channel, and dielectric-dependent PBE0 edges for the vibrating glass. The channel is two mirrored halves, whose backs are capped with hydrogen and face each other across a gap.", "check_against_measurements": {"summary": "Barriers for holes were compared with 18 photoemission values from three groups, mostly of simple oxides on GaN. A change of insulator within one group's values was 0.63 eV off, against 1.03 eV for predicting no change, but among the metal oxides alone it was hardly better than predicting no change. Barriers for electrons failed the same check (1.6 eV off, no better than no change), and oxynitrides, the interface's own dipole and the other properties are unchecked.", "properties": {"barrier for holes": {"bar": "missed, with an error in a change of 0.63 eV, where 0.5 was allowed and predicting no change gives 1.03", "least_change_taken_as_resolved": "0.65 eV"}}, "failed": {"barrier for electrons": "an error in a change of 1.63 eV, against a bar of 0.50 and 1.60 for predicting no change"}}, "known_limit": "Against 12 measured cases on GaN and SiC, ten of this method's conduction edges were within about 0.8 eV, as often high as low. MgO's was about 3 eV too low, and that of an oxide of Al and Ti 1.5 eV too high. So a change in the barrier for electrons between insulators was no better than predicting none.", "caveats": ["By our own rule, a cell is partly crystallised if its cations' strongest Bragg peak is over half a perfect crystal's. Glassy ones have 0.15 to 0.4 of it, and some lie between.", "The hybrid's gaps of these glasses can miss those of real films by about 2 eV either way. Silica's is 9.9 eV against a measured 8.9 (Afanas'ev and Stesmans, 2000), and MgO's barriers on GaN are 2.3 eV for holes and 0.1 for electrons, against a measured 1.2 and 2.8 (Supardan and colleagues, 2019)."], "quench_ps": 13.8, "partly_crystallised": false, "strongest_bragg_peak_of_the_cations": 0.168, "barriers_ev": {"electrons": 1.01, "holes": 1.441}, "r2scan_gap_at_one_k_point_ev": 0.03, "largest_force_left_ev_angstrom": 0.245, "structure_from_learned_potential": {"lattice_angstrom": [[9.228, 5.328, 0.0], [-9.228, 5.328, 0.0], [0.0, 0.0, 46.403]], "sites_fractional": [["Si", 0.9973, 0.4957, 0.5915], ["Si", 0.1638, 0.8402, 0.5933], ["Si", 0.9995, 0.9984, 0.5899], ["Si", 0.1553, 0.3287, 0.5913], ["Si", 0.332, 0.6647, 0.5911], ["Si", 0.3309, 0.1729, 0.5908], ["Si", 0.5023, 0.4972, 0.5891], ["Si", 0.664, 0.8324, 0.5917], ["Si", 0.4977, 0.9987, 0.5909], ["Si", 0.6619, 0.3351, 0.5894], ["Si", 0.8304, 0.6677, 0.5921], ["Si", 0.8332, 0.1711, 0.589], ["C", 0.1646, 0.6695, 0.5793], ["C", 0.331, 0.0025, 0.5779], ["C", 0.1629, 0.1666, 0.5765], ["C", 0.3308, 0.4963, 0.5781], ["C", 0.4982, 0.8317, 0.577], ["C", 0.4971, 0.3322, 0.575], ["C", 0.666, 0.668, 0.5767], ["C", 0.8321, 0.0006, 0.5779], ["C", 0.6643, 0.167, 0.5765], ["C", 0.8331, 0.5023, 0.5777], ["C", 0.9977, 0.8318, 0.5771], ["C", 0.9978, 0.3345, 0.5751], ["Si", 0.1661, 0.6678, 0.5376], ["Si", 0.3326, 0.0003, 0.5371], ["Si", 0.166, 0.1667, 0.5364], ["Si", 0.3327, 0.4991, 0.537], ["Si", 0.4997, 0.8328, 0.5367], ["Si", 0.4992, 0.3326, 0.5356], ["Si", 0.6668, 0.6671, 0.5365], ["Si", 0.8331, 0.9999, 0.5368], ["Si", 0.666, 0.1668, 0.5363], ["Si", 0.8337, 0.5008, 0.5369], ["Si", 0.9999, 0.8326, 0.5367], ["Si", 0.9998, 0.3337, 0.5358], ["C", 0.1667, 0.5, 0.5229], ["C", 0.3333, 0.8333, 0.5229], ["C", 0.1667, 1.0, 0.5229], ["C", 0.3333, 0.3333, 0.5229], ["C", 0.5, 0.6667, 0.5229], ["C", 0.5, 0.1667, 0.5229], ["C", 0.6667, 0.5, 0.5229], ["C", 0.8333, 0.8333, 0.5229], ["C", 0.6667, 1.0, 0.5229], ["C", 0.8333, 0.3333, 0.5229], ["C", 0.0, 0.6667, 0.5229], ["C", 0.0, 0.1667, 0.5229], ["Si", 0.1667, 0.5, 0.4821], ["Si", 0.3333, 0.8333, 0.4821], ["Si", 0.1667, 1.0, 0.4821], ["Si", 0.3333, 0.3333, 0.4821], ["Si", 0.5, 0.6667, 0.4821], ["Si", 0.5, 0.1667, 0.4821], ["Si", 0.6667, 0.5, 0.4821], ["Si", 0.8333, 0.8333, 0.4821], ["Si", 0.6667, 1.0, 0.4821], ["Si", 0.8333, 0.3333, 0.4821], ["Si", 0.0, 0.6667, 0.4821], ["Si", 0.0, 0.1667, 0.4821], ["C", 0.1667, 0.6667, 0.4685], ["C", 0.3333, 0.0, 0.4685], ["C", 0.1667, 0.1667, 0.4685], ["C", 0.3333, 0.5, 0.4685], ["C", 0.5, 0.8333, 0.4685], ["C", 0.5, 0.3333, 0.4685], ["C", 0.6667, 0.6667, 0.4685], ["C", 0.8333, 0.0, 0.4685], ["C", 0.6667, 0.1667, 0.4685], ["C", 0.8333, 0.5, 0.4685], ["C", 0.0, 0.8333, 0.4685], ["C", 0.0, 0.3333, 0.4685], ["Si", 0.1667, 0.6667, 0.4278], ["Si", 0.3333, 0.0, 0.4278], ["Si", 0.1667, 0.1667, 0.4278], ["Si", 0.3333, 0.5, 0.4278], ["Si", 0.5, 0.8333, 0.4278], ["Si", 0.5, 0.3333, 0.4278], ["Si", 0.6667, 0.6667, 0.4278], ["Si", 0.8333, 0.0, 0.4278], ["Si", 0.6667, 0.1667, 0.4278], ["Si", 0.8333, 0.5, 0.4278], ["Si", 0.0, 0.8333, 0.4278], ["Si", 0.0, 0.3333, 0.4278], ["C", 1.0, 0.5, 0.4143], ["C", 0.1667, 0.8333, 0.4143], ["C", 0.0, 0.0, 0.4143], ["C", 0.1667, 0.3333, 0.4143], ["C", 0.3333, 0.6667, 0.4143], ["C", 0.3333, 0.1667, 0.4143], ["C", 0.5, 0.5, 0.4143], ["C", 0.6667, 0.8333, 0.4143], ["C", 0.5, 1.0, 0.4143], ["C", 0.6667, 0.3333, 0.4143], ["C", 0.8333, 0.6667, 0.4143], ["C", 0.8333, 0.1667, 0.4143], ["Si", 1.0, 0.5, 0.3735], ["Si", 0.1667, 0.8333, 0.3735], ["Si", 0.0, 0.0, 0.3735], ["Si", 0.1667, 0.3333, 0.3735], ["Si", 0.3333, 0.6667, 0.3735], ["Si", 0.3333, 0.1667, 0.3735], ["Si", 0.5, 0.5, 0.3735], ["Si", 0.6667, 0.8333, 0.3735], ["Si", 0.5, 1.0, 0.3735], ["Si", 0.6667, 0.3333, 0.3735], ["Si", 0.8333, 0.6667, 0.3735], ["Si", 0.8333, 0.1667, 0.3735], ["C", 0.1667, 0.6667, 0.3599], ["C", 0.3333, 0.0, 0.3599], ["C", 0.1667, 0.1667, 0.3599], ["C", 0.3333, 0.5, 0.3599], ["C", 0.5, 0.8333, 0.3599], ["C", 0.5, 0.3333, 0.3599], ["C", 0.6667, 0.6667, 0.3599], ["C", 0.8333, 0.0, 0.3599], ["C", 0.6667, 0.1667, 0.3599], ["C", 0.8333, 0.5, 0.3599], ["C", 0.0, 0.8333, 0.3599], ["C", 0.0, 0.3333, 0.3599], ["H", 0.1667, 0.6667, 0.3369], ["H", 0.3333, 0.0, 0.3369], ["H", 0.1667, 0.1667, 0.3369], ["H", 0.3333, 0.5, 0.3369], ["H", 0.5, 0.8333, 0.3369], ["H", 0.5, 0.3333, 0.3369], ["H", 0.6667, 0.6667, 0.3369], ["H", 0.8333, 0.0, 0.3369], ["H", 0.6667, 0.1667, 0.3369], ["H", 0.8333, 0.5, 0.3369], ["H", 0.0, 0.8333, 0.3369], ["H", 0.0, 0.3333, 0.3369], ["Si", 0.002, 0.5028, 0.999], ["Si", 0.1728, 0.8342, 0.999], ["Si", 0.0019, 0.0052, 0.0011], ["Si", 0.166, 0.3346, 0.0005], ["Si", 0.3327, 0.664, 0.0053], ["Si", 0.332, 0.1673, 0.999], ["Si", 0.4985, 0.5016, 0.0002], ["Si", 0.666, 0.8386, 0.0], ["Si", 0.4967, 0.9988, 0.9995], ["Si", 0.66, 0.3317, 0.9984], ["Si", 0.8386, 0.6729, 0.9977], ["Si", 0.8291, 0.17, 0.9985], ["C", 0.1647, 0.6666, 0.0148], ["C", 0.3337, 0.0013, 0.0135], ["C", 0.1669, 0.1689, 0.0141], ["C", 0.333, 0.4971, 0.0155], ["C", 0.5005, 0.8361, 0.0147], ["C", 0.4991, 0.3354, 0.0134], ["C", 0.6686, 0.6703, 0.012], ["C", 0.8331, 0.0039, 0.0132], ["C", 0.6627, 0.1671, 0.0129], ["C", 0.8316, 0.5009, 0.0112], ["C", 0.0037, 0.8362, 0.0126], ["C", 0.998, 0.3346, 0.0128], ["Si", 0.1654, 0.6666, 0.0548], ["Si", 0.3334, 0.0003, 0.0539], ["Si", 0.1669, 0.1671, 0.0543], ["Si", 0.3332, 0.4985, 0.0552], ["Si", 0.5008, 0.8348, 0.0549], ["Si", 0.4999, 0.3335, 0.0539], ["Si", 0.6674, 0.6674, 0.0536], ["Si", 0.8332, 0.001, 0.054], ["Si", 0.6656, 0.1668, 0.0538], ["Si", 0.8328, 0.5001, 0.0532], ["Si", 0.001, 0.8337, 0.0537], ["Si", 0.9993, 0.3335, 0.0538], ["C", 0.1667, 0.5, 0.0677], ["C", 0.3333, 0.8333, 0.0677], ["C", 0.1667, 1.0, 0.0677], ["C", 0.3333, 0.3333, 0.0677], ["C", 0.5, 0.6667, 0.0677], ["C", 0.5, 0.1667, 0.0677], ["C", 0.6667, 0.5, 0.0677], ["C", 0.8333, 0.8333, 0.0677], ["C", 0.6667, 1.0, 0.0677], ["C", 0.8333, 0.3333, 0.0677], ["C", 0.0, 0.6667, 0.0677], ["C", 0.0, 0.1667, 0.0677], ["Si", 0.1667, 0.5, 0.1085], ["Si", 0.3333, 0.8333, 0.1085], ["Si", 0.1667, 1.0, 0.1085], ["Si", 0.3333, 0.3333, 0.1085], ["Si", 0.5, 0.6667, 0.1085], ["Si", 0.5, 0.1667, 0.1085], ["Si", 0.6667, 0.5, 0.1085], ["Si", 0.8333, 0.8333, 0.1085], ["Si", 0.6667, 1.0, 0.1085], ["Si", 0.8333, 0.3333, 0.1085], ["Si", 0.0, 0.6667, 0.1085], ["Si", 0.0, 0.1667, 0.1085], ["C", 0.1667, 0.6667, 0.1221], ["C", 0.3333, 0.0, 0.1221], ["C", 0.1667, 0.1667, 0.1221], ["C", 0.3333, 0.5, 0.1221], ["C", 0.5, 0.8333, 0.1221], ["C", 0.5, 0.3333, 0.1221], ["C", 0.6667, 0.6667, 0.1221], ["C", 0.8333, 0.0, 0.1221], ["C", 0.6667, 0.1667, 0.1221], ["C", 0.8333, 0.5, 0.1221], ["C", 0.0, 0.8333, 0.1221], ["C", 0.0, 0.3333, 0.1221], ["Si", 0.1667, 0.6667, 0.1628], ["Si", 0.3333, 0.0, 0.1628], ["Si", 0.1667, 0.1667, 0.1628], ["Si", 0.3333, 0.5, 0.1628], ["Si", 0.5, 0.8333, 0.1628], ["Si", 0.5, 0.3333, 0.1628], ["Si", 0.6667, 0.6667, 0.1628], ["Si", 0.8333, 0.0, 0.1628], ["Si", 0.6667, 0.1667, 0.1628], ["Si", 0.8333, 0.5, 0.1628], ["Si", 0.0, 0.8333, 0.1628], ["Si", 0.0, 0.3333, 0.1628], ["C", 1.0, 0.5, 0.1762], ["C", 0.1667, 0.8333, 0.1762], ["C", 0.0, 0.0, 0.1762], ["C", 0.1667, 0.3333, 0.1762], ["C", 0.3333, 0.6667, 0.1762], ["C", 0.3333, 0.1667, 0.1762], ["C", 0.5, 0.5, 0.1762], ["C", 0.6667, 0.8333, 0.1762], ["C", 0.5, 1.0, 0.1762], ["C", 0.6667, 0.3333, 0.1762], ["C", 0.8333, 0.6667, 0.1762], ["C", 0.8333, 0.1667, 0.1762], ["Si", 1.0, 0.5, 0.217], ["Si", 0.1667, 0.8333, 0.217], ["Si", 0.0, 0.0, 0.217], ["Si", 0.1667, 0.3333, 0.217], ["Si", 0.3333, 0.6667, 0.217], ["Si", 0.3333, 0.1667, 0.217], ["Si", 0.5, 0.5, 0.217], ["Si", 0.6667, 0.8333, 0.217], ["Si", 0.5, 1.0, 0.217], ["Si", 0.6667, 0.3333, 0.217], ["Si", 0.8333, 0.6667, 0.217], ["Si", 0.8333, 0.1667, 0.217], ["C", 0.1667, 0.6667, 0.2306], ["C", 0.3333, 0.0, 0.2306], ["C", 0.1667, 0.1667, 0.2306], ["C", 0.3333, 0.5, 0.2306], ["C", 0.5, 0.8333, 0.2306], ["C", 0.5, 0.3333, 0.2306], ["C", 0.6667, 0.6667, 0.2306], ["C", 0.8333, 0.0, 0.2306], ["C", 0.6667, 0.1667, 0.2306], ["C", 0.8333, 0.5, 0.2306], ["C", 0.0, 0.8333, 0.2306], ["C", 0.0, 0.3333, 0.2306], ["H", 0.1667, 0.6667, 0.2537], ["H", 0.3333, 0.0, 0.2537], ["H", 0.1667, 0.1667, 0.2537], ["H", 0.3333, 0.5, 0.2537], ["H", 0.5, 0.8333, 0.2537], ["H", 0.5, 0.3333, 0.2537], ["H", 0.6667, 0.6667, 0.2537], ["H", 0.8333, 0.0, 0.2537], ["H", 0.6667, 0.1667, 0.2537], ["H", 0.8333, 0.5, 0.2537], ["H", 0.0, 0.8333, 0.2537], ["H", 0.0, 0.3333, 0.2537], ["O", 0.0593, 0.6381, 0.9184], ["Ga", 0.7372, 0.9196, 0.8847], ["Ga", 0.4062, 0.6291, 0.6571], ["O", 0.6624, 0.8557, 0.9651], ["O", 0.2662, 0.3827, 0.7314], ["O", 0.0069, 0.0166, 0.9655], ["O", 0.0895, 0.9855, 0.9169], ["O", 0.2381, 0.1616, 0.8678], ["O", 0.5058, 0.4715, 0.7122], ["N", 0.3707, 0.0445, 0.6806], ["O", 0.1715, 0.3401, 0.9653], ["O", 0.5612, 0.4056, 0.6683], ["Ga", 0.536, 0.1165, 0.7032], ["N", 0.972, 0.0648, 0.7121], ["Ga", 0.7486, 0.753, 0.651], ["O", 0.6339, 0.3132, 0.9629], ["O", 0.5643, 0.2288, 0.7337], ["Ga", 0.086, 0.2024, 0.7396], ["N", 0.3563, 0.6715, 0.9197], ["Ga", 0.7484, 0.4412, 0.8988], ["B", 0.406, 0.3988, 0.732], ["O", 0.3227, 0.1965, 0.6252], ["N", 0.1644, 0.7538, 0.8201], ["Ga", 0.3685, 0.1255, 0.8465], ["O", 0.0191, 0.5181, 0.9639], ["Ga", 0.2703, 0.3387, 0.8804], ["O", 0.3366, 0.6539, 0.9709], ["B", 0.3718, 0.3712, 0.8271], ["B", 0.1085, 0.9635, 0.641], ["B", 0.0404, 0.4258, 0.7715], ["O", 0.5292, 0.94, 0.7155], ["Ga", 0.2421, 0.7509, 0.784], ["Ga", 0.2515, 0.6164, 0.8875], ["O", 0.2242, 0.0117, 0.8188], ["O", 0.4392, 0.8114, 0.7801], ["B", 0.5357, 0.9907, 0.8456], ["Ga", 0.3298, 0.7927, 0.9469], ["O", 0.6723, 0.9837, 0.92], ["O", 0.8553, 0.3822, 0.7061], ["O", 0.9944, 0.4624, 0.6258], ["O", 0.1775, 0.5539, 0.7697], ["Ga", 0.3461, 0.9202, 0.6504], ["O", 0.8706, 0.8638, 0.6813], ["O", 0.581, 0.2068, 0.9107], ["O", 0.5246, 0.4858, 0.6238], ["O", 0.9615, 0.3187, 0.6677], ["O", 0.6025, 0.9145, 0.8552], ["N", 0.1691, 0.8773, 0.6307], ["B", 0.8481, 0.2979, 0.684], ["O", 0.3819, 0.7752, 0.6769], ["Ga", 0.2244, 0.2579, 0.6498], ["N", 0.6301, 0.7084, 0.8771], ["B", 0.875, 0.5077, 0.796], ["N", 0.6901, 0.3234, 0.8662], ["O", 0.6146, 0.5029, 0.91], ["Ga", 0.6558, 0.148, 0.9419], ["B", 0.5894, 0.1922, 0.8805], ["O", 0.4164, 0.6961, 0.7232], ["O", 0.3317, 0.6632, 0.6259], ["Ga", 0.944, 0.8531, 0.9406], ["O", 0.5117, 0.9928, 0.8167], ["O", 0.4877, 0.4993, 0.9644], ["O", 0.1072, 0.5532, 0.7093], ["Ga", 0.4914, 0.6945, 0.8519], ["O", 0.4926, 0.9851, 0.9632], ["B", 0.4359, 0.804, 0.7043], ["O", 0.5759, 0.6431, 0.6727], ["B", 0.1886, 0.6792, 0.8429], ["N", 0.6452, 0.3347, 0.6259], ["O", 0.9358, 0.4279, 0.7877], ["N", 0.3291, 0.1691, 0.9627], ["O", 0.7965, 0.4629, 0.8216], ["O", 0.858, 0.6892, 0.9626], ["O", 0.8121, 0.1732, 0.9639], ["B", 0.5437, 0.942, 0.7922], ["O", 0.1272, 0.4001, 0.8767], ["O", 0.6684, 0.008, 0.7773], ["Ga", 0.3239, 0.5045, 0.9432], ["B", 0.0325, 0.435, 0.8633], ["Ga", 0.8248, 0.8794, 0.7263], ["B", 0.5768, 0.4054, 0.6393], ["B", 0.9737, 0.5193, 0.9366], ["O", 0.8365, 0.1958, 0.6243], ["N", 0.3157, 0.673, 0.8486], ["O", 0.2411, 0.0889, 0.7185], ["O", 0.0132, 0.3113, 0.7552], ["O", 0.9137, 0.3505, 0.8478], ["N", 0.1138, 0.3112, 0.6273], ["Ga", 0.2823, 0.1877, 0.7916], ["B", 0.9941, 0.0017, 0.6872], ["O", 0.3795, 0.1091, 0.7704], ["O", 0.8815, 0.6211, 0.7806], ["O", 0.1799, 0.8112, 0.7543], ["N", 0.3107, 0.3421, 0.9193], ["O", 0.8807, 0.633, 0.8876], ["Ga", 0.1585, 0.9645, 0.7494], ["B", 0.1514, 0.8739, 0.8315], ["O", 0.6667, 0.8278, 0.6266], ["O", 0.4033, 0.4602, 0.8514], ["O", 0.9225, 0.5891, 0.7313], ["O", 0.7043, 0.1836, 0.6788], ["B", 0.7971, 0.3783, 0.8436], ["B", 0.9902, 0.3335, 0.6376], ["Ga", 0.2368, 0.5422, 0.7319], ["O", 0.8275, 0.674, 0.627], ["O", 0.1917, 0.8271, 0.9641], ["B", 0.2538, 0.0583, 0.6905], ["O", 0.8551, 0.4051, 0.925], ["O", 0.2681, 0.3429, 0.8076], ["O", 0.9376, 0.8106, 0.7454], ["B", 0.0058, 0.6352, 0.8901], ["O", 0.4327, 0.335, 0.7553], ["O", 0.4407, 0.2893, 0.8233], ["B", 0.9229, 0.675, 0.7527], ["Ga", 0.6096, 0.8773, 0.7469], ["Ga", 0.658, 0.1759, 0.6398], ["O", 0.0951, 0.8621, 0.8584], ["Ga", 0.1764, 0.1625, 0.9419], ["B", 0.6238, 0.6069, 0.8943], ["Ga", 0.0614, 0.9937, 0.8771], ["O", 0.7838, 0.8481, 0.9231], ["O", 0.01, 0.986, 0.6252], ["O", 0.1176, 0.0966, 0.7682], ["N", 0.1339, 0.0464, 0.67], ["B", 0.706, 0.8994, 0.9377], ["B", 0.4638, 0.22, 0.752], ["B", 0.5003, 0.4838, 0.6817], ["Ga", 0.4731, 0.333, 0.9436], ["N", 0.0798, 0.5957, 0.8676], ["B", 0.9679, 0.511, 0.7157], ["N", 0.508, 0.0006, 0.627], ["O", 0.3458, 0.4349, 0.6706], ["O", 0.9137, 0.0229, 0.8699], ["N", 0.4864, 0.0645, 0.8646]]}, "structure_after_r2scan": {"lattice_angstrom": [[9.228, 5.328, 0.0], [-9.228, 5.328, 0.0], [0.0, 0.0, 46.403]], "sites_fractional": [["Si", 0.9986, 0.4935, 0.5917], ["Si", 0.1651, 0.837, 0.5932], ["Si", 0.001, 0.9964, 0.59], ["Si", 0.157, 0.3273, 0.5912], ["Si", 0.3329, 0.6622, 0.5914], ["Si", 0.3322, 0.172, 0.5908], ["Si", 0.504, 0.4958, 0.5892], ["Si", 0.6661, 0.831, 0.592], ["Si", 0.4996, 0.9982, 0.5905], ["Si", 0.6632, 0.3329, 0.5894], ["Si", 0.8322, 0.6662, 0.5921], ["Si", 0.8344, 0.1685, 0.589], ["C", 0.1654, 0.6668, 0.5794], ["C", 0.3314, 0.0009, 0.5779], ["C", 0.1635, 0.1642, 0.5765], ["C", 0.3321, 0.4945, 0.5782], ["C", 0.4989, 0.8286, 0.5773], ["C", 0.498, 0.3305, 0.575], ["C", 0.6666, 0.6661, 0.5768], ["C", 0.8331, 0.9983, 0.5781], ["C", 0.6653, 0.1648, 0.5764], ["C", 0.8339, 0.5, 0.5779], ["C", 0.9986, 0.8297, 0.577], ["C", 0.9984, 0.3321, 0.5751], ["Si", 0.1663, 0.6672, 0.5375], ["Si", 0.3332, 0.0005, 0.5369], ["Si", 0.1664, 0.1668, 0.5363], ["Si", 0.3331, 0.4989, 0.5369], ["Si", 0.5001, 0.8329, 0.5366], ["Si", 0.4995, 0.3327, 0.5356], ["Si", 0.6672, 0.6672, 0.5365], ["Si", 0.8336, 0.9997, 0.5368], ["Si", 0.6664, 0.1667, 0.5362], ["Si", 0.8342, 0.5007, 0.5369], ["Si", 0.0002, 0.8324, 0.5366], ["Si", 0.0001, 0.3335, 0.5357], ["C", 0.1667, 0.5, 0.5229], ["C", 0.3333, 0.8333, 0.5229], ["C", 0.1667, 1.0, 0.5229], ["C", 0.3333, 0.3333, 0.5229], ["C", 0.5, 0.6667, 0.5229], ["C", 0.5, 0.1667, 0.5229], ["C", 0.6667, 0.5, 0.5229], ["C", 0.8333, 0.8333, 0.5229], ["C", 0.6667, 1.0, 0.5229], ["C", 0.8333, 0.3333, 0.5229], ["C", 0.0, 0.6667, 0.5229], ["C", 0.0, 0.1667, 0.5229], ["Si", 0.1667, 0.5, 0.4821], ["Si", 0.3333, 0.8333, 0.4821], ["Si", 0.1667, 1.0, 0.4821], ["Si", 0.3333, 0.3333, 0.4821], ["Si", 0.5, 0.6667, 0.4821], ["Si", 0.5, 0.1667, 0.4821], ["Si", 0.6667, 0.5, 0.4821], ["Si", 0.8333, 0.8333, 0.4821], ["Si", 0.6667, 1.0, 0.4821], ["Si", 0.8333, 0.3333, 0.4821], ["Si", 0.0, 0.6667, 0.4821], ["Si", 0.0, 0.1667, 0.4821], ["C", 0.1667, 0.6667, 0.4685], ["C", 0.3333, 0.0, 0.4685], ["C", 0.1667, 0.1667, 0.4685], ["C", 0.3333, 0.5, 0.4685], ["C", 0.5, 0.8333, 0.4685], ["C", 0.5, 0.3333, 0.4685], ["C", 0.6667, 0.6667, 0.4685], ["C", 0.8333, 0.0, 0.4685], ["C", 0.6667, 0.1667, 0.4685], ["C", 0.8333, 0.5, 0.4685], ["C", 0.0, 0.8333, 0.4685], ["C", 0.0, 0.3333, 0.4685], ["Si", 0.1667, 0.6667, 0.4278], ["Si", 0.3333, 0.0, 0.4278], ["Si", 0.1667, 0.1667, 0.4278], ["Si", 0.3333, 0.5, 0.4278], ["Si", 0.5, 0.8333, 0.4278], ["Si", 0.5, 0.3333, 0.4278], ["Si", 0.6667, 0.6667, 0.4278], ["Si", 0.8333, 0.0, 0.4278], ["Si", 0.6667, 0.1667, 0.4278], ["Si", 0.8333, 0.5, 0.4278], ["Si", 0.0, 0.8333, 0.4278], ["Si", 0.0, 0.3333, 0.4278], ["C", 1.0, 0.5, 0.4143], ["C", 0.1667, 0.8333, 0.4143], ["C", 0.0, 0.0, 0.4143], ["C", 0.1667, 0.3333, 0.4143], ["C", 0.3333, 0.6667, 0.4143], ["C", 0.3333, 0.1667, 0.4143], ["C", 0.5, 0.5, 0.4143], ["C", 0.6667, 0.8333, 0.4143], ["C", 0.5, 1.0, 0.4143], ["C", 0.6667, 0.3333, 0.4143], ["C", 0.8333, 0.6667, 0.4143], ["C", 0.8333, 0.1667, 0.4143], ["Si", 1.0, 0.5, 0.3735], ["Si", 0.1667, 0.8333, 0.3735], ["Si", 0.0, 0.0, 0.3735], ["Si", 0.1667, 0.3333, 0.3735], ["Si", 0.3333, 0.6667, 0.3735], ["Si", 0.3333, 0.1667, 0.3735], ["Si", 0.5, 0.5, 0.3735], ["Si", 0.6667, 0.8333, 0.3735], ["Si", 0.5, 1.0, 0.3735], ["Si", 0.6667, 0.3333, 0.3735], ["Si", 0.8333, 0.6667, 0.3735], ["Si", 0.8333, 0.1667, 0.3735], ["C", 0.1667, 0.6667, 0.3599], ["C", 0.3333, 0.0, 0.3599], ["C", 0.1667, 0.1667, 0.3599], ["C", 0.3333, 0.5, 0.3599], ["C", 0.5, 0.8333, 0.3599], ["C", 0.5, 0.3333, 0.3599], ["C", 0.6667, 0.6667, 0.3599], ["C", 0.8333, 0.0, 0.3599], ["C", 0.6667, 0.1667, 0.3599], ["C", 0.8333, 0.5, 0.3599], ["C", 0.0, 0.8333, 0.3599], ["C", 0.0, 0.3333, 0.3599], ["H", 0.1667, 0.6667, 0.3369], ["H", 0.3333, 0.0, 0.3369], ["H", 0.1667, 0.1667, 0.3369], ["H", 0.3333, 0.5, 0.3369], ["H", 0.5, 0.8333, 0.3369], ["H", 0.5, 0.3333, 0.3369], ["H", 0.6667, 0.6667, 0.3369], ["H", 0.8333, 0.0, 0.3369], ["H", 0.6667, 0.1667, 0.3369], ["H", 0.8333, 0.5, 0.3369], ["H", 0.0, 0.8333, 0.3369], ["H", 0.0, 0.3333, 0.3369], ["Si", 0.0033, 0.5033, 0.999], ["Si", 0.1735, 0.834, 0.999], ["Si", 0.0028, 0.0051, 0.0011], ["Si", 0.1673, 0.3346, 0.0003], ["Si", 0.3331, 0.6635, 0.0049], ["Si", 0.3343, 0.1682, 0.9996], ["Si", 0.5002, 0.502, 0.0005], ["Si", 0.6675, 0.8373, 1.0], ["Si", 0.4982, 0.9983, 0.9994], ["Si", 0.6621, 0.3321, 0.9983], ["Si", 0.8399, 0.6723, 0.9979], ["Si", 0.8302, 0.1691, 0.9985], ["C", 0.1656, 0.6665, 0.0149], ["C", 0.3348, 0.0006, 0.0135], ["C", 0.1674, 0.1687, 0.0142], ["C", 0.3338, 0.497, 0.0154], ["C", 0.5012, 0.835, 0.0145], ["C", 0.5008, 0.3355, 0.0136], ["C", 0.6697, 0.6697, 0.0122], ["C", 0.8338, 0.0032, 0.0132], ["C", 0.6637, 0.1667, 0.0128], ["C", 0.8327, 0.5004, 0.0113], ["C", 0.0047, 0.8364, 0.0127], ["C", 0.999, 0.3343, 0.0126], ["Si", 0.1656, 0.6668, 0.0547], ["Si", 0.3338, 0.0005, 0.054], ["Si", 0.1673, 0.1673, 0.0544], ["Si", 0.3333, 0.4986, 0.0551], ["Si", 0.501, 0.8348, 0.0547], ["Si", 0.5004, 0.3337, 0.054], ["Si", 0.6677, 0.6674, 0.0536], ["Si", 0.8334, 0.0009, 0.0539], ["Si", 0.6659, 0.1667, 0.0537], ["Si", 0.833, 0.5, 0.0531], ["Si", 0.0013, 0.8338, 0.0537], ["Si", 0.9997, 0.3335, 0.0536], ["C", 0.1667, 0.5, 0.0677], ["C", 0.3333, 0.8333, 0.0677], ["C", 0.1667, 1.0, 0.0677], ["C", 0.3333, 0.3333, 0.0677], ["C", 0.5, 0.6667, 0.0677], ["C", 0.5, 0.1667, 0.0677], ["C", 0.6667, 0.5, 0.0677], ["C", 0.8333, 0.8333, 0.0677], ["C", 0.6667, 1.0, 0.0677], ["C", 0.8333, 0.3333, 0.0677], ["C", 0.0, 0.6667, 0.0677], ["C", 0.0, 0.1667, 0.0677], ["Si", 0.1667, 0.5, 0.1085], ["Si", 0.3333, 0.8333, 0.1085], ["Si", 0.1667, 1.0, 0.1085], ["Si", 0.3333, 0.3333, 0.1085], ["Si", 0.5, 0.6667, 0.1085], ["Si", 0.5, 0.1667, 0.1085], ["Si", 0.6667, 0.5, 0.1085], ["Si", 0.8333, 0.8333, 0.1085], ["Si", 0.6667, 1.0, 0.1085], ["Si", 0.8333, 0.3333, 0.1085], ["Si", 0.0, 0.6667, 0.1085], ["Si", 0.0, 0.1667, 0.1085], ["C", 0.1667, 0.6667, 0.1221], ["C", 0.3333, 0.0, 0.1221], ["C", 0.1667, 0.1667, 0.1221], ["C", 0.3333, 0.5, 0.1221], ["C", 0.5, 0.8333, 0.1221], ["C", 0.5, 0.3333, 0.1221], ["C", 0.6667, 0.6667, 0.1221], ["C", 0.8333, 0.0, 0.1221], ["C", 0.6667, 0.1667, 0.1221], ["C", 0.8333, 0.5, 0.1221], ["C", 0.0, 0.8333, 0.1221], ["C", 0.0, 0.3333, 0.1221], ["Si", 0.1667, 0.6667, 0.1628], ["Si", 0.3333, 0.0, 0.1628], ["Si", 0.1667, 0.1667, 0.1628], ["Si", 0.3333, 0.5, 0.1628], ["Si", 0.5, 0.8333, 0.1628], ["Si", 0.5, 0.3333, 0.1628], ["Si", 0.6667, 0.6667, 0.1628], ["Si", 0.8333, 0.0, 0.1628], ["Si", 0.6667, 0.1667, 0.1628], ["Si", 0.8333, 0.5, 0.1628], ["Si", 0.0, 0.8333, 0.1628], ["Si", 0.0, 0.3333, 0.1628], ["C", 1.0, 0.5, 0.1762], ["C", 0.1667, 0.8333, 0.1762], ["C", 0.0, 0.0, 0.1762], ["C", 0.1667, 0.3333, 0.1762], ["C", 0.3333, 0.6667, 0.1762], ["C", 0.3333, 0.1667, 0.1762], ["C", 0.5, 0.5, 0.1762], ["C", 0.6667, 0.8333, 0.1762], ["C", 0.5, 1.0, 0.1762], ["C", 0.6667, 0.3333, 0.1762], ["C", 0.8333, 0.6667, 0.1762], ["C", 0.8333, 0.1667, 0.1762], ["Si", 1.0, 0.5, 0.217], ["Si", 0.1667, 0.8333, 0.217], ["Si", 0.0, 0.0, 0.217], ["Si", 0.1667, 0.3333, 0.217], ["Si", 0.3333, 0.6667, 0.217], ["Si", 0.3333, 0.1667, 0.217], ["Si", 0.5, 0.5, 0.217], ["Si", 0.6667, 0.8333, 0.217], ["Si", 0.5, 1.0, 0.217], ["Si", 0.6667, 0.3333, 0.217], ["Si", 0.8333, 0.6667, 0.217], ["Si", 0.8333, 0.1667, 0.217], ["C", 0.1667, 0.6667, 0.2306], ["C", 0.3333, 0.0, 0.2306], ["C", 0.1667, 0.1667, 0.2306], ["C", 0.3333, 0.5, 0.2306], ["C", 0.5, 0.8333, 0.2306], ["C", 0.5, 0.3333, 0.2306], ["C", 0.6667, 0.6667, 0.2306], ["C", 0.8333, 0.0, 0.2306], ["C", 0.6667, 0.1667, 0.2306], ["C", 0.8333, 0.5, 0.2306], ["C", 0.0, 0.8333, 0.2306], ["C", 0.0, 0.3333, 0.2306], ["H", 0.1667, 0.6667, 0.2537], ["H", 0.3333, 0.0, 0.2537], ["H", 0.1667, 0.1667, 0.2537], ["H", 0.3333, 0.5, 0.2537], ["H", 0.5, 0.8333, 0.2537], ["H", 0.5, 0.3333, 0.2537], ["H", 0.6667, 0.6667, 0.2537], ["H", 0.8333, 0.0, 0.2537], ["H", 0.6667, 0.1667, 0.2537], ["H", 0.8333, 0.5, 0.2537], ["H", 0.0, 0.8333, 0.2537], ["H", 0.0, 0.3333, 0.2537], ["O", 0.0622, 0.6418, 0.9185], ["Ga", 0.7485, 0.9128, 0.8848], ["Ga", 0.4054, 0.6182, 0.6572], ["O", 0.6641, 0.8498, 0.965], ["O", 0.2683, 0.3703, 0.7319], ["O", 0.0105, 0.017, 0.9656], ["O", 0.0991, 0.9854, 0.9176], ["O", 0.2529, 0.155, 0.8687], ["O", 0.5061, 0.4577, 0.7126], ["N", 0.3757, 0.0356, 0.6797], ["O", 0.1754, 0.3371, 0.9649], ["O", 0.5591, 0.3953, 0.6682], ["Ga", 0.5404, 0.1042, 0.7028], ["N", 0.9791, 0.0564, 0.7122], ["Ga", 0.7485, 0.7471, 0.6512], ["O", 0.6363, 0.3138, 0.9628], ["O", 0.5612, 0.2045, 0.7347], ["Ga", 0.0845, 0.1938, 0.7403], ["N", 0.3649, 0.6718, 0.9199], ["Ga", 0.7562, 0.4296, 0.8983], ["B", 0.4058, 0.382, 0.7323], ["O", 0.3249, 0.1939, 0.6253], ["N", 0.1739, 0.7458, 0.8214], ["Ga", 0.3771, 0.1138, 0.8464], ["O", 0.0228, 0.5207, 0.9641], ["Ga", 0.2839, 0.3328, 0.8802], ["O", 0.3324, 0.65, 0.9706], ["B", 0.3829, 0.3608, 0.8271], ["B", 0.1115, 0.9585, 0.6407], ["B", 0.0467, 0.4175, 0.7725], ["O", 0.5379, 0.9306, 0.7145], ["Ga", 0.2391, 0.734, 0.7848], ["Ga", 0.2666, 0.6091, 0.8873], ["O", 0.2255, 0.0007, 0.8197], ["O", 0.4325, 0.81, 0.7768], ["B", 0.5454, 0.98, 0.8449], ["Ga", 0.3263, 0.7875, 0.9464], ["O", 0.6787, 0.977, 0.9198], ["O", 0.8629, 0.3717, 0.7079], ["O", 0.9959, 0.4584, 0.6259], ["O", 0.1865, 0.5435, 0.7701], ["Ga", 0.344, 0.9028, 0.6505], ["O", 0.8739, 0.8556, 0.6813], ["O", 0.5882, 0.1966, 0.9104], ["O", 0.5261, 0.4816, 0.6239], ["O", 0.9661, 0.3146, 0.6678], ["O", 0.6169, 0.9079, 0.8543], ["N", 0.1713, 0.8718, 0.6306], ["B", 0.8541, 0.2932, 0.6848], ["O", 0.3845, 0.7656, 0.6768], ["Ga", 0.2246, 0.2512, 0.6499], ["N", 0.6408, 0.7019, 0.8776], ["B", 0.8921, 0.51, 0.7977], ["N", 0.6978, 0.3099, 0.8661], ["O", 0.6256, 0.4951, 0.9102], ["Ga", 0.6565, 0.1349, 0.9413], ["B", 0.5975, 0.1799, 0.8802], ["O", 0.4246, 0.6874, 0.7229], ["O", 0.3334, 0.6595, 0.6262], ["Ga", 0.9546, 0.8531, 0.9416], ["O", 0.5154, 0.9773, 0.8162], ["O", 0.4906, 0.4983, 0.9648], ["O", 0.1157, 0.5483, 0.7104], ["Ga", 0.5067, 0.6895, 0.8515], ["O", 0.4926, 0.9828, 0.9631], ["B", 0.4424, 0.7943, 0.7039], ["O", 0.5766, 0.6343, 0.6731], ["B", 0.203, 0.6719, 0.8434], ["N", 0.6439, 0.327, 0.6259], ["O", 0.9489, 0.4247, 0.7897], ["N", 0.3332, 0.1716, 0.9633], ["O", 0.8104, 0.462, 0.823], ["O", 0.8614, 0.6884, 0.963], ["O", 0.8125, 0.1697, 0.9639], ["B", 0.5431, 0.9295, 0.7908], ["O", 0.1407, 0.3923, 0.8769], ["O", 0.6713, 0.9867, 0.7771], ["Ga", 0.3301, 0.504, 0.9432], ["B", 0.046, 0.4289, 0.8639], ["Ga", 0.8321, 0.8659, 0.7262], ["B", 0.5744, 0.3976, 0.6392], ["B", 0.9794, 0.5209, 0.9366], ["O", 0.8374, 0.192, 0.6244], ["N", 0.3281, 0.6613, 0.848], ["O", 0.2453, 0.0715, 0.718], ["O", 0.0137, 0.3013, 0.7562], ["O", 0.9257, 0.3467, 0.8489], ["N", 0.1155, 0.3072, 0.6274], ["Ga", 0.2826, 0.1751, 0.792], ["B", 0.9981, 0.9937, 0.6871], ["O", 0.3642, 0.0809, 0.7692], ["O", 0.9064, 0.6256, 0.7827], ["O", 0.1428, 0.7797, 0.7574], ["N", 0.3213, 0.3419, 0.9195], ["O", 0.8847, 0.6165, 0.8847], ["Ga", 0.156, 0.9567, 0.7496], ["B", 0.1586, 0.8635, 0.8328], ["O", 0.6667, 0.824, 0.627], ["O", 0.419, 0.4504, 0.8512], ["O", 0.9283, 0.5766, 0.7337], ["O", 0.7091, 0.1805, 0.6789], ["B", 0.8082, 0.372, 0.8441], ["B", 0.9928, 0.3302, 0.6378], ["Ga", 0.2452, 0.5333, 0.7321], ["O", 0.8276, 0.67, 0.6271], ["O", 0.1928, 0.8288, 0.9641], ["B", 0.2572, 0.048, 0.6897], ["O", 0.8657, 0.4026, 0.9249], ["O", 0.2767, 0.3341, 0.8082], ["O", 0.9509, 0.8081, 0.7444], ["B", 0.0144, 0.6312, 0.8892], ["O", 0.4288, 0.3122, 0.7551], ["O", 0.4467, 0.2741, 0.8223], ["B", 0.9712, 0.685, 0.7546], ["Ga", 0.6171, 0.8639, 0.7455], ["Ga", 0.6625, 0.1725, 0.6402], ["O", 0.1082, 0.854, 0.8604], ["Ga", 0.1808, 0.1629, 0.9418], ["B", 0.6365, 0.6, 0.8944], ["Ga", 0.0744, 0.9898, 0.8776], ["O", 0.7931, 0.8446, 0.9236], ["O", 0.0134, 0.983, 0.6252], ["O", 0.1182, 0.0901, 0.7687], ["N", 0.1378, 0.0393, 0.6697], ["B", 0.7115, 0.8927, 0.9377], ["B", 0.4561, 0.1947, 0.7515], ["B", 0.5007, 0.4743, 0.6822], ["Ga", 0.4811, 0.335, 0.9439], ["N", 0.0964, 0.5903, 0.8688], ["B", 0.9751, 0.5034, 0.7176], ["N", 0.5096, 0.9963, 0.6271], ["O", 0.3455, 0.4264, 0.6712], ["O", 0.9264, 0.0188, 0.8708], ["N", 0.4945, 0.0515, 0.8641]]}, "definitions": "The barrier for holes is the channel's valence edge less the insulator's, and that for electrons is the insulator's conduction edge less the channel's. By our own rule, the glass's valence edge passes over one filled level for every 20 anions, which in oxides usually puts it 0.2 to 0.7 eV under the highest, and with nitrogen can put it further. Its conduction edge passes over up to as many empty levels that are spread over fewer than ten atoms.", "run_times": ["r²SCAN and HSE06 on the channel's crystal (8 atoms): 8 s on 16 vCPUs (Intel Xeon).", "melt, quench and vibrations of the glass with PET-MAD, 6 runs (132 atoms): 2,709 to 4,520 s each on 4 vCPUs (AMD EPYC).", "r²SCAN relaxation of the glass in the DFT code, 6 runs (132 atoms): 322 to 1,411 s each on 16 vCPUs (Intel Xeon).", "levels of the glass in the DFT code, once with HSE06 and twice with dielectric-dependent PBE0, 6 runs (132 atoms): 458 to 920 s each on 16 vCPUs (Intel Xeon).", "melt and quench of the insulator on the channel with PET-MAD, 10 runs (302 atoms): 1,261 to 3,010 s each on 16 vCPUs (AMD EPYC, Intel Xeon).", "r²SCAN relaxation of the stack in the DFT code, 10 runs (398 atoms): 265 to 809 s each on 16 vCPUs (Intel Xeon)."]}